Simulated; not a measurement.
{"formula": "SrP7", "space_group": "P2_1/c", "property": "surface energy and band edges", "of": {"face": "(0 0 1)", "termination": "P, with P at 0.56 Å, P at 1.19 Å, P at 1.96 Å, P at 2.27 Å and P at 3.03 Å beneath it as cut"}, "method": {"name": "r²SCAN on a slab, with HSE06 for the band edges that are marked so", "program": "dft", "known_error": "In our tests on ten faces, ionisation energies were on average 0.4 eV off in HSE06 and 0.8 in r²SCAN, and up to 1.1 and 1.7 too low (MgO), and seven faces' affinities 0.3 and 0.4 eV off on average, and up to 0.9 and 1.2; the surface energy is untested."}, "notes": ["The band edges given are the crystal's own.", "Broken P–P bonds may be left dangling, and a face that rebonds can have a far lower energy and other band edges.", "The surface stress is rough: in our test on one face of a metal, it went from 0.8 to 1.9 N/m with the mesh and the thickness.", "The cut isn't flat, but goes round some atoms.", "The cut breaks 16.0 Sr–P (3.18 to 3.39 Å) and 1.6 P–P (2.24 Å) bonds per nm², for the two new faces together.", "The slab is bare and stoichiometric. A learned potential (PET-OMat) chose its cut and starting positions, from which r²SCAN relaxed it, with its middle held. A reconstruction may have been missed.", "The remaining notes are on the crystal's structure and ground state.", "The gap in r²SCAN is typically 20 to 30% too narrow, by our tests."], "caution": "Some of these results are doubtful; see the notes after them.", "structure": {"cell": {"a": 10.847, "b": 5.758, "c": 13.675, "beta": 124.22}, "sites": [["Sr", "4e", 0.2475, 0.1066, 0.2868], ["P", "4e", 0.0003, 0.537, 0.9199], ["P", "4e", 0.0432, 0.2033, 0.8699], ["P", "4e", 0.2125, 0.0526, 0.0433], ["P", "4e", 0.2157, 0.7053, 0.975], ["P", "4e", 0.3708, 0.5936, 0.277], ["P", "4e", 0.4119, 0.5638, 0.1378], ["P", "4e", 0.4167, 0.2163, 0.0708]], "relaxed_in": "r²SCAN", "starting_structure": "a guess, made by putting other elements into another crystal's structure, and relaxing or resizing it with learned potentials", "slab": {"atoms": 64, "thickness_A": 22.6, "surface_cell": {"a": 5.76, "b": 10.85, "gamma": 90.0}}}, "values": {"surface_energy_J_per_m2": 0.7, "ionisation_energy_eV": 5.48, "electron_affinity_eV": 4.22, "ionisation_energy_hse06_eV": 5.77, "electron_affinity_hse06_eV": 4.07, "work_function_eV": 4.38, "gap_at_face_eV": 0.0, "tensile_surface_stress_averaged_over_directions_N_per_m": 0.2, "outer_atoms_move_out_from_slab_middle_A": {"P": -1.58}}, "ground_state": {"method": "r²SCAN", "program": "dft", "energy_above_hull_meV_per_atom": 0, "magnetic_order": "none"}, "notes_on_the_results": {"notes": ["Relaxing moves P atoms by up to 2.0 Å, so the values are of a face that has rearranged, and may no longer end as it was cut.", "The face has states of its own at the Fermi level. Moments or a larger reconstruction could open a gap and lower the energy.", "HSE06 was run on a mesh that is coarse for a slab with no gap, so its band edges are less sure.", "Another cut of this face gives 0.72 J/m²."]}, "run_times": {"this_property": ["The learned potential PET-OMat, first guess at the structure, which DFT may not use (32 atoms): 12 s on 4 vCPUs (Intel Xeon).", "The learned potential PET-OMat, screening and relaxations of candidate slabs, 3 runs (at most 128 atoms): from 71 s (1 face) to 8.2 min (13 faces) on 16 vCPUs, summing to 11 min.", "r²SCAN relaxation in a fixed cell, 10 runs (cell with vacuum): from 13 s (64 atoms, 3 k-points, 6 steps) to 3.2 min (64 atoms, 28 k-points, 7 steps) on 16 vCPUs, summing to 8.6 min.", "r²SCAN single point, 15 runs: from 13 s (32 atoms, 45 k-points) to 1.8 min (96 atoms, 8 k-points, cell with vacuum) on 16 vCPUs, summing to 11 min.", "r²SCAN single point (32 atoms, 6 k-points, cell with vacuum): 49 s on 4 vCPUs (Intel Xeon).", "r²SCAN single point with band energies, 3 runs: from 6 s (32 atoms, 30 k-points, bands at 1 k-point) to 3.4 min (96 atoms, 8 k-points, bands at 18 k-points, cell with vacuum) on 16 vCPUs, summing to 4.3 min.", "r²SCAN single point with band energies (32 atoms, 12 k-points, bands at 1 k-point): 35 s on 4 vCPUs (Intel Xeon).", "HSE06 single point with band energies (32 atoms, 18 k-points, bands at 5 k-points): 51 s on 32 vCPUs (Intel Xeon).", "HSE06 single point, 4 runs (cell with vacuum): from 1.8 min (32 atoms, 8 k-points) to 2.4 min (64 atoms, 3 k-points) on 16 vCPUs (Intel Xeon), summing to 8.4 min.", "Together these used 12 vCPU-hours.", "These runs were for 4 cuts of its faces together."]}}